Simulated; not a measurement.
{"formula": "BaPdIn2Sn", "space_group": "I4mm", "property": "optical response and colour of a metal", "method": {"name": "r²SCAN", "program": "dft", "known_error": "In our tests on 21 metals, its reflectance near 633 nm missed the measured one by 4 percentage points in the median, but by 19 to 28 in copper, TiN and AuAl₂, and in an earlier test by 38 in VN."}, "notes": ["The spectrum is that of independent particles, without local fields or spin–orbit coupling. The free electrons' damping isn't calculated, but taken as 0.1 eV. The transitions between bands are smeared by 0.1 eV, and their lifetimes, which would smooth peaks and dips, are left out.", "A reflectance is a flat surface's at normal incidence, and the colour is that of its mirror reflection in daylight. They and ε are means over polarisations. The film is free-standing and has that mean ε, and the sunlight is AM1.5G. The sphere is far smaller than the wavelength, and a value for a range is a mean over photon energy.", "The lowest plasmon is taken as the first energy at which ε₁ rises through zero with an ε₂ under 2, or under 5 if that zero is sharp. The strongest peak of energy loss can lie far higher. Over 8 eV ε₁ often grazes zero, so the plasmon can be many eV wide, and another zero could have counted. Its energy hasn't been tested against measurement."], "values": {"unscreened_plasma_energy_of_free_electrons_eV": 5.07, "least_unscreened_plasma_energy_over_polarisations_eV": 4.64, "polarisation_of_plasmon_and_onset": "across c", "lowest_plasmon_eV": 11.24, "interband_onset_eV": null, "reflectance_percent": {"450 nm": 53, "550 nm": 58, "633 nm": 57, "650 nm": 56}, "permittivity_at_633_nm": {"ε1": -2.4, "ε2": 22}, "interband_ε2": {"0.5 eV": 27, "0.75 eV": 17, "1 eV": 18, "1.25 eV": 19, "1.5 eV": 20, "2 eV": 21, "3 eV": 11, "5 eV": 5.7}, "plasmonic_quality_−ε1/ε2_at_633_nm": 0.11, "colour_CIELAB": {"L*": 80, "a*": -1, "b*": 4, "C*": 4}, "sunlight_absorbed_by_an_opaque_piece_percent": 41, "daylight_through_a_10_nm_film_percent": 25, "width_of_hyperbolic_range_eV": 0.0, "absorption_of_a_small_sphere_in_water_um2_per_um3": {"400 to 700 nm": 18, "700 to 1350 nm": 6.8}, "mean_interband_ε2_from_800_to_2500_nm": 19}, "structure": {"cell": {"a": 4.792, "c": 11.825}, "sites": [["Ba", "2a", 0, 0, 0], ["Pd", "2a", 0, 0, 0.366], ["In", "4b", 0, 0.5, 0.2578], ["Sn", "2a", 0, 0, 0.5929]], "relaxed_in": "r²SCAN", "starting_structure": "a calculated one from the Open Quantum Materials Database"}, "ground_state": {"method": "r²SCAN", "program": "dft", "energy_above_hull_meV_per_atom": 0, "magnetic_order": "none"}, "notes_on_the_results": {"notes": ["The free electrons' plasma energy is 5.07 eV (5.3 across c and 4.6 along c). The plasmon is given for light polarised across c, where the crystal conducts best. That polarisation's ε₁ first rises through zero at 1.26 eV, but with an ε₂ of 21 that is too damped to count as a plasmon. The lowest zero that is sharp, or has little loss, is the plasmon at 11.24 eV.", "Up to 8 eV, the mean ε₂ of the transitions between bands has a local peak of 21 at 1.8 eV. For light polarised across c, the ε₂ of the transitions between bands is already over 1 at 0.3 eV, the lowest energy that is looked at, so no onset is given. A clear window, in which it stays under 1 just above the plasmon, is looked for only where the plasmon lies under 5 eV.", "At 633 nm, by axis, ε is −5.0 + 24i across c and 2.7 + 17i along c. Depending on the polarisation, it reflects 61% across c and 48% along c, a contrast of 13 points.", "The absorption of a small sphere of it in water has no strong, clear peak between 0.5 and 5 eV, but rises to 90 μm² per μm³ by 5 eV. The sphere's plasmon needs ε₁ near −3.5 and a small ε₂.", "From 1.67 eV to 2.30 eV, ε₁ is negative for one polarisation and positive for another, and that is the widest of several such stretches. But to count as hyperbolic it has to be larger in size than ε₂ in both, and no such range is 0.05 eV wide. Within that stretch it comes nearest at 1.93 eV, where ε is −4.1 + 24i across c and 2.8 + 17i along c."]}, "run_times": {"this_property": ["r²SCAN single point with independent-particle optics (5 atoms, 512 k-points, 48 empty bands): 5.5 min on 4 vCPUs (AMD EPYC)."]}}